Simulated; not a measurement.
{"material": "amorphous Si₇₄N₁₇H₉ at 2.413 g/cm³", "family": "covalent amorphous films", "design": {"base": "Si", "second": "H", "second_percent": 9, "third": "N", "third_percent": 17, "fourth": null, "fourth_percent": 0, "packing": 99}, "nominal_atomic_percent": {"H": 9.0, "N": 17.0, "Si": 74.0}, "method": "One cell of this glass, which learned potentials quenched from the melt and DFT then relaxed. One cell's values scatter about the glass's. Springs hindered gas molecules from forming while it was hot, and where there is Si they also hinder any O from bonding to C or H. The density is an input. So fast a quench leaves far more dangling bonds than a real film has, and the composition may really crystallise or unmix. VASP then calculated the cells in r²SCAN+rVV10 at one k-point, without spin. A cell counts as relaxed if no force is over 0.15 eV/Å. A learned potential proposes how the ions follow a strain or a field, and directions in which it slides are pinned. That can leave one cell's modulus a fifth too high. The moduli are Voigt's averages, an upper bound. Neighbours are counted within 0.4 Å of the sum of their covalent radii but not across four-membered rings, and their means are over the atoms other than hydrogen. The mean bond length averages each kind of bond's median, and leaves out bonds to hydrogen. The formation energy is from the elements' crystals and molecules, whose runs had their own cutoff and k-meshes, with no correction. The electrons' responses are plain r²SCAN's. The spectrum is of independent electrons on a finer mesh, with the empty bands raised by HSE06's shift. The index is at 633 nm, from ε∞ in a finite field, with that spectrum's dispersion. A defect's absorption can pull a cell's index below √ε∞.", "check_against_measurements": {"summary": "Against measurements on deposited films, at their measured densities, this method's mean error, and its root-mean-square error in a change, were: Young's modulus 15% high and 31% (9 cases, and 4 with no value); index 31% high and 76% (10 cases, and 7 with no value); dielectric constant κ 4% low and 23% (13 cases, and 1 with no value). Over amorphous materials of all sorts, they were 1% high and 2% for 50 bond lengths, and 1% high and 13% for 53 coordination numbers. The index did no better than predicting no change. No formation energy or thermal conductivity was compared.", "properties": {"Young's modulus": {"bar": "missed, with an error in a change of 31%, against a bar of 22% and 143% for predicting no change", "least_change_taken_as_resolved": "37%"}, "dielectric constant κ": {"bar": "missed, with an error in a change of 23%, against a bar of 15% and 40% for predicting no change", "least_change_taken_as_resolved": "27%"}, "mean bond length": {"bar": "missed, with an error in a change of 2.7% among films, against a bar of 2% and 22% for predicting no change", "least_change_taken_as_resolved": "4%"}, "mean coordination number": {"bar": "missed, with an error in a change of 13% (15% among films), against a bar of 10% and 69% for predicting no change", "least_change_taken_as_resolved": "17%"}}, "failed": {"refractive index": "an error in a change of 76%, against a bar of 3.5% and 18% for predicting no change"}}, "atoms_in_the_cell": {"H": 9, "N": 19, "Si": 80}, "density_g_per_cm3": 2.413, "youngs_modulus_gpa": 123.942, "mean_coordination": 3.818, "mean_bond_length_angstrom": 2.177, "formation_energy_ev_per_atom": -0.1, "pressure_gpa": 0.222, "bulk_modulus_gpa": 82.313, "shear_modulus_gpa": 49.615, "failures": [], "structure_from_the_learned_potential": {"cubic_cell_side_angstrom": 12.017, "positions_angstrom": {"H": [[10.283, 10.219, 2.567], [0.661, 4.526, 3.435], [1.436, 8.904, 4.14], [7.076, 9.903, 3.555], [11.448, 8.77, 4.227], [6.95, 11.251, 1.893], [4.8, 7.213, 8.202], [9.697, 3.791, 3.402], [1.194, 6.314, 11.895]], "N": [[7.066, 9.747, 6.061], [10.105, 7.687, 1.737], [8.934, 8.334, 4.292], [8.269, 6.012, 2.929], [3.424, 7.237, 0.701], [3.037, 5.575, 7.394], [2.681, 9.26, 8.349], [4.109, 5.863, 4.948], [7.464, 3.374, 2.336], [1.262, 6.841, 2.485], [10.793, 6.217, 4.058], [5.735, 8.917, 1.54], [6.716, 5.058, 4.878], [5.563, 6.144, 2.132], [1.304, 6.258, 5.236], [9.786, 4.845, 1.04], [4.269, 8.571, 6.077], [6.193, 7.622, 4.322], [3.684, 8.111, 3.256]], "Si": [[6.778, 1.964, 11.254], [2.948, 11.176, 5.426], [0.469, 5.957, 3.749], [6.665, 6.129, 3.507], [9.885, 3.906, 8.514], [11.317, 3.843, 6.661], [1.348, 0.108, 0.446], [11.043, 7.171, 10.691], [10.525, 9.291, 1.159], [10.538, 3.56, 0.091], [3.023, 3.603, 10.949], [5.309, 4.91, 5.83], [8.176, 10.824, 7.024], [3.649, 0.386, 1.15], [10.344, 8.894, 5.209], [4.999, 9.739, 10.585], [10.681, 7.51, 6.95], [4.669, 2.664, 6.017], [1.977, 8.398, 2.864], [10.683, 2.073, 5.328], [2.214, 8.071, 9.55], [2.369, 2.875, 5.938], [5.45, 1.602, 7.924], [0.897, 9.799, 1.097], [9.719, 0.114, 0.427], [8.78, 10.175, 11.658], [0.58, 9.064, 10.871], [1.269, 4.285, 9.604], [1.429, 0.874, 4.991], [8.387, 2.284, 5.508], [0.929, 7.348, 6.562], [6.393, 8.816, 8.93], [2.64, 5.275, 5.709], [3.802, 1.564, 9.846], [4.684, 5.215, 10.467], [4.633, 7.598, 1.906], [10.256, 5.635, 5.664], [7.334, 2.0, 3.438], [6.692, 8.972, 0.041], [11.927, 0.886, 8.691], [5.515, 9.534, 6.898], [1.719, 6.153, 8.378], [11.788, 1.293, 3.353], [1.071, 2.822, 7.882], [7.585, 6.765, 9.22], [9.647, 7.827, 8.977], [6.252, 3.27, 1.069], [10.117, 11.629, 3.432], [7.557, 6.829, 11.562], [9.65, 1.626, 8.963], [8.091, 4.592, 5.864], [5.908, 10.292, 2.529], [2.051, 6.154, 1.086], [5.146, 0.175, 11.286], [8.341, 0.319, 2.216], [9.552, 7.105, 3.241], [8.816, 4.441, 2.415], [11.187, 4.811, 10.256], [4.472, 7.564, 4.711], [11.744, 0.307, 6.485], [7.778, 1.075, 7.463], [4.399, 11.592, 7.293], [4.661, 5.734, 7.999], [2.627, 9.075, 6.613], [8.541, 9.854, 9.222], [7.357, 8.804, 4.68], [3.196, 10.746, 9.135], [9.696, 6.545, 0.458], [4.2, 11.554, 3.42], [6.06, 3.409, 9.519], [1.12, 11.431, 10.18], [5.988, 5.454, 0.508], [7.674, 4.64, 8.214], [9.097, 1.891, 11.186], [3.934, 7.534, 11.039], [5.068, 1.68, 3.931], [0.339, 2.246, 1.215], [2.293, 3.742, 1.178], [10.062, 11.048, 5.687], [4.162, 2.566, 1.956]]}}, "structure_relaxed_by_dft": {"cubic_cell_side_angstrom": 12.017, "positions_angstrom": {"H": [[10.754, 10.334, 2.792], [0.604, 4.512, 3.391], [1.391, 8.901, 4.128], [7.121, 9.972, 3.54], [11.471, 8.788, 4.29], [6.947, 11.256, 1.866], [4.775, 7.275, 8.299], [9.701, 3.787, 3.447], [1.223, 6.208, 11.866]], "N": [[7.073, 9.775, 6.045], [10.062, 7.608, 1.642], [8.93, 8.367, 4.242], [8.262, 6.003, 2.919], [3.433, 7.205, 0.68], [3.012, 5.622, 7.37], [2.597, 9.226, 8.342], [4.11, 5.878, 4.952], [7.475, 3.326, 2.362], [1.253, 6.834, 2.462], [10.774, 6.25, 4.031], [5.746, 8.919, 1.539], [6.712, 5.099, 4.892], [5.559, 6.161, 2.142], [1.28, 6.253, 5.208], [9.744, 4.76, 1.038], [4.25, 8.586, 6.071], [6.19, 7.663, 4.303], [3.658, 8.111, 3.245]], "Si": [[6.768, 1.951, 11.262], [2.929, 11.194, 5.49], [0.443, 5.95, 3.722], [6.66, 6.151, 3.509], [9.877, 3.914, 8.516], [11.289, 3.901, 6.65], [1.339, 0.073, 0.507], [11.04, 7.093, 10.709], [10.664, 8.924, 0.647], [10.516, 3.476, 0.093], [3.041, 3.587, 10.955], [5.309, 4.94, 5.863], [8.163, 10.884, 7.013], [3.637, 0.359, 1.245], [10.32, 8.91, 5.218], [4.997, 9.708, 10.58], [10.628, 7.501, 6.939], [4.677, 2.681, 6.073], [1.949, 8.409, 2.849], [10.692, 2.075, 5.411], [2.073, 8.067, 9.577], [2.376, 2.91, 5.899], [5.281, 1.712, 8.099], [0.872, 9.76, 1.063], [9.822, 0.027, 0.346], [8.808, 10.102, 11.6], [0.412, 9.11, 10.842], [1.292, 4.286, 9.616], [1.431, 0.899, 4.995], [8.382, 2.252, 5.535], [0.88, 7.331, 6.543], [6.372, 8.784, 8.911], [2.634, 5.291, 5.683], [3.572, 1.497, 9.98], [4.699, 5.181, 10.431], [4.616, 7.602, 1.897], [10.235, 5.655, 5.632], [7.387, 1.924, 3.437], [6.691, 8.961, 0.013], [11.995, 1.005, 8.69], [5.51, 9.549, 6.896], [1.67, 6.156, 8.37], [11.763, 1.359, 3.413], [1.052, 2.926, 7.819], [7.609, 6.787, 9.195], [9.683, 7.853, 8.995], [6.257, 3.246, 1.092], [10.222, 11.558, 3.468], [7.475, 6.768, 11.532], [9.643, 1.627, 8.93], [8.09, 4.571, 5.845], [5.902, 10.291, 2.532], [2.058, 6.128, 1.08], [5.094, 0.176, 11.305], [8.479, 0.26, 2.189], [9.54, 7.126, 3.188], [8.807, 4.415, 2.447], [11.194, 4.732, 10.278], [4.467, 7.579, 4.703], [11.785, 0.3, 6.533], [7.676, 1.109, 7.502], [4.427, 11.608, 7.318], [4.622, 5.805, 8.008], [2.588, 9.056, 6.606], [8.52, 9.864, 9.183], [7.36, 8.842, 4.654], [3.227, 10.642, 9.109], [9.594, 6.419, 0.416], [4.214, 11.521, 3.5], [6.148, 3.463, 9.528], [1.655, 0.087, 10.149], [5.91, 5.418, 0.525], [7.692, 4.672, 8.197], [9.078, 1.809, 11.17], [3.87, 7.563, 10.993], [5.114, 1.645, 4.01], [0.344, 2.244, 1.263], [2.322, 3.721, 1.2], [10.075, 11.068, 5.73], [4.187, 2.547, 2.024]]}}, "run_times": ["melt and quenches on learned NEPs in LAMMPS, and an anneal on PET-MAD-S 1.6, 6 runs (107 to 108 atoms): 4,095 to 4,247 s each on 4 vCPUs (AMD EPYC).", "r²SCAN+rVV10 relaxation in VASP, 6 runs (107 to 108 atoms): 422 to 1,215 s each on 16 vCPUs (AMD EPYC).", "r²SCAN response to a field in VASP, 3 runs (107 to 108 atoms): 2,079 to 2,727 s each on 16 vCPUs (AMD EPYC).", "r²SCAN+rVV10 force constants in VASP, 3 runs (107 to 108 atoms): 641 to 907 s each on 16 vCPUs (AMD EPYC).", "r²SCAN+rVV10 elastic constants in VASP, 6 runs (107 to 108 atoms): 747 to 1,265 s each on 16 vCPUs (AMD EPYC, Intel Xeon).", "HSE06 levels in VASP, 4 runs (107 to 108 atoms): 103 to 135 s each on 16 vCPUs (AMD EPYC).", "r²SCAN optical spectrum in VASP, 4 runs (107 to 108 atoms): 619 to 720 s each on 16 vCPUs (AMD EPYC).", "r²SCAN response to a field in VASP, with no result: 84 s on 16 vCPUs (AMD EPYC)."]}